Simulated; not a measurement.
{"formula": "RbCu2HfCl8", "space_group": "P-1", "property": "magnetic ordering temperature, exchange couplings and magnons", "method": {"name": "r²SCAN+U+rVV10 (U = 3 eV on Cu) fit to collinear orders' energies, with a classical Monte Carlo", "program": "The DFT code and UppASD 6.0.2", "known_error": "Our tests had too few crystals with such spins to give its error."}, "notes": ["The couplings are from the energies of collinear orders, with the relaxed crystal held. 16 runs were made, in cells of up to 24 atoms. The k-meshes have 36 to 72 points.", "Without a U, this fit gave KCuF₃ five times its measured temperature, so with spins on Cu its temperatures may be far too high.", "The Curie–Weiss temperature is much rougher than an ordering temperature, and can have the wrong sign where couplings compete.", "A coupling's neighbours are the number of such pairs that an atom of its first site has, on average.", "With the same couplings, quantum spins S would have mean-field and Curie–Weiss temperatures (S + 1)/S times as large as these classical ones.", "With a U the couplings and magnons may still be too strong. Classical spins order too low, which can hide that in the temperature.", "The values leave out spin–orbit coupling.", "The remaining notes are on the crystal's structure and ground state.", "In our tests on five chlorides and bromides, the gap in r²SCAN with a U was up to 1.5 eV too narrow.", "r²SCAN+U+rVV10 can choose the wrong magnetic order, or give one to a crystal that really has none."], "caution": "Some of these results are doubtful; see the notes after them.", "values": {"neel_temperature_K": null, "mean_field_temperature_K": 287, "curie_weiss_temperature_K": 227, "model_keeps_the_order": true, "magnon_bandwidth_meV": 563, "fastest_magnon_speed_km_per_s": 30, "mean_spins_with_what_they_induce_μB": {"Cu": 0.5}, "chief_couplings": [{"pair": "Cu–Cu", "distance_Å": 3.01, "neighbours": 1, "spins": "parallel", "J_meV": 66.5}, {"pair": "Cu–Cu", "distance_Å": 6.56, "neighbours": 2, "spins": "opposed", "J_meV": -2.0}, {"pair": "Cu–Cu", "distance_Å": 6.74, "neighbours": 1, "spins": "opposed", "J_meV": -3.7}]}, "structure": {"cell": {"a": 6.087, "b": 6.555, "c": 8.274, "alpha": 75.54, "beta": 80.07, "gamma": 85.3}, "sites": [["Rb", "1a", 0, 0, 0], ["Cu", "2i", 0.4866, 0.5202, 0.8167], ["Hf", "1g", 0, 0.5, 0.5], ["Cl", "2i", 0.0909, 0.5259, 0.7763], ["Cl", "2i", 0.1692, 0.8307, 0.3628], ["Cl", "2i", 0.3588, 0.3037, 0.4446], ["Cl", "2i", 0.4821, 0.2382, 0.0309]], "relaxed_in": "r²SCAN+U+rVV10 (U = 3 eV on Cu)", "starting_structure": "a calculated one from the Alexandria database"}, "ground_state": {"method": "r²SCAN+U+rVV10", "program": "dft", "energy_above_hull_meV_per_atom": 45, "magnetic_order": "antiferromagnetic"}, "notes_on_the_results": {"notes": ["They are fitted to E = −Σ J e·e over pairs of unit vectors, so a positive J favours parallel spins. There are 7 couplings, out to 7.1 Å, which take in those of longer bonds. Of the couplings, 4 are too small to tell from none, and taken as none. The fit misses the energies by 0.23 meV per spin, where those energies span 71 meV per spin.", "All of one atom's couplings add up to: Cu +74.2 meV. In such a sum each counts as positive where it favours this order. In the model, parallel spins lie 7.8 meV per spin above this order, with the structure held.", "In the model this order is stable against every small turn, so no spiral, canting or other order lies lower.", "In a classical Monte Carlo (UppASD) it orders at 5.0 K, against 287 K in mean field. Its couplings of over a twentieth of the strongest join the spins only into chains. The Monte Carlo's figure then rests on what little holds the order together, and on the shape of the sample that was simulated, so it isn't given as a value. Whether and where the real crystal orders would also depend on quantum fluctuations and on the anisotropy, which is left out.", "The magnons are from linear spin-wave theory without anisotropy. The long waves' speed in the slowest direction couldn't be settled. The highest magnons lie above this calculation's gap of about 0.52 eV, though the theory assumes that they lie far below the electrons' own excitations. So their bandwidth may be far too high."]}, "run_times": {"this_property": ["r²SCAN+U+rVV10 single point, 16 runs (spin-polarised): from 20 s (12 atoms, 72 k-points) to 68 s (24 atoms, 36 k-points) on 16 vCPUs (Intel Xeon), summing to 10 min.", "UppASD, classical Heisenberg Monte Carlo temperature scan with the model's ground state and spin waves (4 spins and 8 couplings per cell, supercells of some thousands of spins): 26 s on 16 vCPUs (AMD EPYC).", "Together these used 2.9 vCPU-hours."]}}